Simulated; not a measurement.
{"formula": "Cs3RuOF5", "space_group": "I4mm", "property": "relaxed structure and formation energy", "method": {"name": "r²SCAN", "program": "dft", "known_error": "On oxides and halides in our tests, it missed measured formation enthalpies by 0.07 eV per atom and volumes by 1% on average. Its competing phases and elements may have used any of our builds. Put on one zero, their energies agreed within 0.13 meV per atom in nine of ten, but about one magnetic run in fifty ended in another state."}, "notes": ["A learned potential took the relaxation's first steps, and DFT finished it. No distortion of lower symmetry was looked for, except any that an order of spins or orbitals brings, so the crystal may be unstable against one.", "The hull is built from a list of measured and predicted phases of these elements, in the same method. Most of those were relaxed by a learned potential and then loosely by DFT, which in a few left the potential's cell as it was.", "In our tests the cohesive energies of 22 transition metals missed by 0.4 eV per atom on average, and a compound carries its elements' errors in proportion.", "A label such as Cs1 counts that element's sites, in the structure's order.", "The formation energy is relative to bcc Cs, hcp Ru, O₂ molecules and F₂ molecules.", "Our list of phases has no other structure of this formula, so none was compared.", "Its gap is called direct or indirect in the zone of the magnetic cell, which is twice as large as the crystal's primitive cell and folds its bands.", "The calculation leaves out spin–orbit coupling, which is strong on Ru, and can change or remove the moments, and with them the order and any gap.", "r²SCAN can choose the wrong magnetic order, or give one to a crystal that really has none."], "caution": "Some of these results are doubtful; see the notes after them.", "values": {"formation_energy_eV_per_atom": -2.479, "energy_above_hull_meV_per_atom": 22, "cohesive_energy_eV_per_atom": 4.04, "band_gap_eV": 1.55, "gap_is_direct": true, "least_direct_gap_eV": 1.55, "density_g_per_cm3": 4.7, "volume_Å3_per_atom": 21.59, "magnetic_order": "antiferromagnetic", "kind_of_order_is_decided_in_this_method": true, "net_moment_μB_per_formula_unit": 0.0, "dimensions_of_bonding": 3, "is_polar": true, "nearest_neighbours_Å": {"Ru–O": 1.77, "Ru–F": 2.0, "Cs–F": 2.78}, "neighbours": {"Cs1": "5 F (4 at 2.78 and 1 at 2.80 Å) and 1 O at 2.84 Å [CsF₅O octahedron]", "Cs2": "10 F (4 at 3.37 and 6 at 3.40 Å) and 2 O at 3.41 Å [distorted CsF₁₀O₂ cuboctahedron]", "Ru": "1 O at 1.77 Å and 5 F (4 at 2.00 and 1 at 2.05 Å) [RuOF₅ octahedron, uneven bonds, angles 87 to 93°]", "O": "1 Ru at 1.77 Å and 5 Cs (1 at 2.84 and 4 at 3.41 Å)", "F1": "1 Ru at 2.05 Å and 5 Cs (1 at 2.80 and 4 at 3.40 Å)", "F2": "1 Ru at 2.00 Å and 5 Cs (1 at 2.78, 2 at 3.37 and 2 at 3.40 Å)"}, "lowest_mixture_of_other_formulas": [{"formula": "Cs4Ru2OF10", "space_group": "Pbca", "share_of_atoms": 0.567, "formation_energy_eV_per_atom": -2.522, "structure_is_by_analogy": true}, {"formula": "CsF", "space_group": "Fm-3m", "share_of_atoms": 0.333, "formation_energy_eV_per_atom": -2.856, "structure_is_from": "the Materials Project"}, {"formula": "RuO2", "space_group": "P4_2/mnm", "share_of_atoms": 0.1, "formation_energy_eV_per_atom": -1.193, "structure_is_from": "the Materials Project"}], "energy_above_that_mixture_meV_per_atom": 22}, "structure": {"cell": {"a": 6.755, "c": 9.461}, "sites": [["Cs", "2a", 0, 0, 0], ["Cs", "4b", 0, 0.5, 0.2482], ["Ru", "2a", 0, 0, 0.4879], ["O", "2a", 0, 0, 0.3006], ["F", "2a", 0, 0, 0.7042], ["F", "8c", 0.2089, 0.2089, 0.4999]], "relaxed_in": "r²SCAN", "before_relaxation": {"source": "a calculated one from the Open Quantum Materials Database", "space_group": "I4mm", "cell": {"a": 6.584, "c": 9.215}, "sites": [["Cs", "2a", 0, 0, 0], ["Cs", "4b", 0, 0.5, 0.2451], ["Ru", "2a", 0, 0, 0.4912], ["O", "2a", 0, 0, 0.296], ["F", "2a", 0, 0, 0.7122], ["F", "8c", 0.2145, 0.2145, 0.5039]]}}, "notes_on_the_results": {"notes": ["The lowest orders that were compared lie within 1 meV per magnetic atom of each other, so in this method the crystal would order only below about 10 K, if at all, unless other pairs of spins couple more strongly.", "Without a U, the gap in r²SCAN of a compound with moments on an open d shell can be several times too narrow."]}, "run_times": {"relaxation_and_ground_state": ["The learned potential PET-MAD, first guess at the structure, which DFT may not use (10 atoms): 12 s on 4 vCPUs (AMD EPYC).", "r²SCAN single point, 8 runs: from 6 s (10 atoms, 3×3×3 k-mesh, light settings) to 28 s (10 atoms, 192 k-points, spin-polarised) on 4 vCPUs (Intel Xeon), summing to 2.0 min.", "r²SCAN single point (20 atoms, 96 k-points, spin-polarised): 25 s on 16 vCPUs (Intel Xeon).", "r²SCAN relaxation (10 atoms, 75 k-points, spin-polarised, 5 steps): 24 s on 4 vCPUs (Intel Xeon).", "r²SCAN single point with band energies, 2 runs (20 atoms, 96 k-points, spin-polarised): 39 s (bands at 43 k-points) and 39 s (bands at 31 k-points) on 16 vCPUs (Intel Xeon).", "Together these used 38 vCPU-minutes."]}}